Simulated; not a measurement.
{"formula": "Hf3SiC", "space_group": "Cmcm", "property": "Bader charges", "method": {"name": "r²SCAN, with Bader's analysis of the density", "program": "our DFT code", "known_error": "In our tests on over 100 crystals, our DFT code's and VASP's mean charges of an element differed by 0.01 e in the median, and by about 0.3 e at most, in perchlorates, where our DFT code's match a calculation with all the electrons."}, "notes": ["A Bader charge is not an oxidation state: in a salt it's usually smaller, and in an alloy it also counts how the atoms share the space.", "Our own script averages the atoms' charges, and gives any maximum of the density on a bond between two like atoms of a non-metal or metalloid to those atoms.", "Electrons between the atoms, as in an electride, count as an atom's unless the density has a maximum there.", "The values leave out spin–orbit coupling."], "structure": {"cell": {"a": 3.426, "b": 11.041, "c": 8.672}, "sites": [["Hf", "4c", 0, 0.0568, 0.25], ["Hf", "8f", 0, 0.3684, 0.0514], ["Si", "4c", 0, 0.7485, 0.25], ["C", "4a", 0, 0, 0]], "relaxed_in": "r²SCAN", "starting_structure": "a calculated one from the Alexandria database"}, "values": {"mean_charges_e": {"Hf": 1.4, "Si": -1.93, "C": -2.26}, "mean_basin_volumes_Å3": {"Hf": 14.8, "Si": 23.6, "C": 14.0}}, "ground_state": {"method": "r²SCAN", "program": "our DFT code", "energy_above_hull_meV_per_atom": 40, "magnetic_order": "none"}, "run_times": {"this_property": ["Our DFT code, r²SCAN single point with Bader charges (10 atoms, 576 k-points): 39 s on 4 vCPUs (AMD EPYC)."]}}